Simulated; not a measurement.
{"step": "Ni(PF3)4* → Ni(PF3)3* + PF3*", "covered_by": "Al*, 20 in the cell, or 12.2 a nm²", "face": "NiAl(110)", "about": "Part of a network of reactions for the thermal atomic layer deposition of NiAl on itself. The slab was cut from the crystal at rev-vdW-DF2's lattice (a = 2.881 Å), and is 6.2 Å thick, with its lowest 50% of atoms held and Al and Ni outermost. In rev-vdW-DF2 it had the lowest surface energy of 8 endings of 5 low-index faces that aren't polar, each in its smallest cell, at chemical potentials midway between those of the film's equilibria with its two neighbouring solids. In rev-vdW-DF2's tests of this slab with Cl, CO and an adatom, a finer k-mesh than the energies' moved an energy of adsorption by up to 0.02 eV (1.2%), a wider cell (where the site was the same) by 0.01 eV (1.1%), and more held layers by 0.04 eV (2.9%), where the percentages are of those energies' mean size.", "method": "Plane-wave PAW DFT in our DFT code. rev-vdW-DF2 made the structures and vibrations, from starts that learned potentials proposed, and r²SCAN+rVV10, optB88-vdW and RPBE are single points on those structures. optB88-vdW is close kin to rev-vdW-DF2, so their agreement shows little. RPBE has no dispersion, so it binds large fragments too weakly, to the slab and to each other. A star marks what is adsorbed. Energies are electronic, with no zero-point energy unless they say so. PET-MAD ran with D3 dispersion. The slab is Al56Ni56, with its lowest 56 atoms held, in a cell of 1.64 nm² by 30 Å, with a dipole correction. Its k-mesh is 2×2 shifted for structures and 3×3 for energies, which are extrapolated from a Gaussian smearing of 0.2 eV. Each energy had a search for lower electronic states. rev-vdW-DF2's also tested for a magnet, and the other methods have spin only where it found one. In a bond or a structure the slab's atoms are marked (s) and the layer's (l), and z is from the slab's highest atom under the layer alone. Atoms count as bonded within 1.22 times the sum of their covalent radii plus 0.1 Å, and hollows of different stacking aren't told apart. Wavenumbers are with the slab held still, so by the reduced mass the stretch of a bond to one of its atoms is too low, by up to about half where that atom is much the lighter. The layer is held still too, so the stretch of a heavy atom's bond to one of its light atoms can be several times too low. The layer serves as the surface. Its atoms stay near their places in the lowest arrangement found in which all touch the slab, and none of the slab's moves by over about 1.8 Å. Each energy is taken against that layer alone. Whatever the equation names is added to the whole layer. Whether such a layer would form, or last at a process's temperature, isn't tested here. Each reactant and product is at its lowest found, in a cell of its own with the whole layer. But Ni(PF3)4* was sought by landing the free molecule, so a lower form may lie behind a barrier. A path may pass through such a form, and the values still count from the given one.", "the_layer_alone_in_rev-vdW-DF2": {"copies_by_their_bonds": {"Al to 1 Al and 2 Ni": 10, "Al to 2 Al and 1 Ni": 6, "Al to 2 Al and 2 Ni": 4}, "contacts_of_bonding_length_between_copies": {"Al–Al": 47}}, "search": "The learned potential PET-MAD began 18 scans and 40 guesses with the bonds half made, and refined the lowest. DFT tried 2 of its lowest paths, and a lower one may exist. Moves between sites are taken to be faster than the step.", "known_errors": ["Against 15 barriers of small molecules on Ru, Rh, Ir and NiAl, derived from measurements (three are those of functionals that match molecular beams, one of them RPBE), the mean absolute error was 0.41 eV (46% of the mean size) in rev-vdW-DF2, 0.50 (55%) in r²SCAN+rVV10, 0.35 (39%) in optB88-vdW and 0.16 (18%) in RPBE. On average rev-vdW-DF2 put the 7 from the gas 0.56 eV (77%) too low, the 5 splittings on the surface 0.29 eV (31%) too low and the 3 recombinations 0.28 eV (22%) too high. In rev-vdW-DF2, 29 differences between them of over 0.2 eV (0.87 on average) were 58% off, and 86% had the right sign. So rev-vdW-DF2 missed our pass mark (0.2 eV and 25%, with differences under 50% off and 85% right in sign). RPBE met it. Trends between faces are barely tested. No measured case had a halogen, a precursor or a large ligand, or was on Mo or a silicide.", "In all 26 whole reactions that were checked against tabulated enthalpies (of metal halides, carbonyls and RuO₄), all four methods put the way from the gaseous precursor to the film too far uphill, by a mean 1.6 to 1.9 eV a molecule (47% to 57% of the mean size). Their spread doesn't show this error, and how it's shared among the steps is unknown.", "That check is of clean faces. Among spectators only two values were checked, water's binding among O on Ru and CO's barrier to burning among O on Rh (with 0.44 of a layer, against the measured 0.5), and the mean absolute error was 0.18 eV (20% of the mean size) in rev-vdW-DF2, 0.33 (37%) in r²SCAN+rVV10, 0.18 (21%) in optB88-vdW and 0.27 (30%) in RPBE. These are too few for a pass.", "A lower arrangement may exist. A fragment that is no step's reactant has seldom had such a start.", "Of 161 random states and tops on covered faces, a search twice as long from another seed found one lower by over 0.1 eV for 29 (18%), by 1.12 eV at most, and only a higher one for 25. It found one for 1 of the 2 that had none.", "In 14 random cases with no spin in the narrower cells, VASP's r²SCAN+rVV10 gave the saddles' heights over their two ends within 0.008 eV of this program's on average (1.0% of their mean size), and 0.04 eV at worst."], "outcome": "The top is a saddle that was converged on DFT's forces, with a negative curvature along its mode. DFT relaxations from its two sides gave the structures before and after it. Those could stop at 0.05 eV/Å, so either may be a shelf and no true minimum.", "top_above_the_reactants_eV": {"covered": {"rev-vdW-DF2": 1.01, "r²SCAN+rVV10": 1.21, "optB88-vdW": 0.94, "RPBE": 1.6, "range": "0.66 eV, 55% of their mean size (0.27 eV without RPBE)"}, "clean": {"rev-vdW-DF2": 1.29, "r²SCAN+rVV10": 1.52, "optB88-vdW": 1.2, "RPBE": 1.47}}, "top_above_the_free_molecule_eV": {"covered": {"rev-vdW-DF2": 0.53, "r²SCAN+rVV10": 0.7, "optB88-vdW": 0.29, "RPBE": 1.81, "range": "1.52 eV, 183% of their mean size (0.41 eV without RPBE)", "signs": "agree"}, "clean": {"rev-vdW-DF2": 0.84, "r²SCAN+rVV10": 1.01, "optB88-vdW": 0.57, "RPBE": 1.66}}, "rise_of_the_top_from_the_clean_face_eV": {"rev-vdW-DF2": -0.31, "r²SCAN+rVV10": -0.31, "optB88-vdW": -0.28, "RPBE": 0.15, "range": "0.46 eV, 175% of their mean size (0.03 eV without RPBE)", "signs": "differ, but only by RPBE's"}, "rates": {"about": "By transition-state theory, at kT/h over the highest in free energy of the top and the two sides, with no tunnelling, diffusion or count of equivalent paths. Where two fragments meet, a constant is per site, and is to be multiplied by both coverages. The adsorbate's atoms vibrate harmonically on a rigid slab, with imaginary modes and those under 50 cm⁻¹ raised to that, which understates the entropy of what is loosely bound. They leave out the layer's own vibrations and the entropy of its arrangements. The products apart have no energy here, so no rise to them is counted.", "°C": [200, 300, 400], "forward": {"rev-vdW-DF2_zero_point_change_to_the_top_eV": -0.06, "rev-vdW-DF2_prefactor_over_the_top_at_300_°C_per_s": "3.3e+12", "log10_rate_constant_per_s": {"rev-vdW-DF2": [2.4, 4.2, 5.5], "r²SCAN+rVV10": [0.2, 2.4, 3.9], "optB88-vdW": [3.1, 4.8, 6.0], "RPBE": [-4.0, -1.0, 1.0], "range": [7.1, 5.8, 5.0], "range_without_RPBE": [2.9, 2.4, 2.1]}}, "from_the_gas": {"about": "Of an ideal gas that is trapped at every collision, and then either leaves or takes this step, on 15 sites a nm².", "collisions_per_site_and_s_at_10_Pa": [4000.0, 3600.0, 3300.0], "log10_chance_per_collision": {"rev-vdW-DF2": [-10.1, -8.9, -8.1], "r²SCAN+rVV10": [-11.9, -10.4, -9.3], "optB88-vdW": [-7.5, -6.8, -6.3], "RPBE": [-23.7, -20.2, -17.7], "range": [16.2, 13.4, 11.4], "range_without_RPBE": [4.4, 3.6, 3.0]}}}, "in_rev-vdW-DF2": {"apart": {"Ni(PF3)4*": "no bond to the slab"}, "along_the_path": {"before": {"eV_against_the_top_on_the_structures_mesh": -1.0, "parting_Ni1–P7_Å": 2.1, "bonded": "no bond to the slab"}, "top": {"eV_against_the_top_on_the_structures_mesh": 0.0, "parting_Ni1–P7_Å": 2.55, "bonded": "Ni to 1 Al"}, "after": {"eV_against_the_top_on_the_structures_mesh": -1.25, "parting_Ni1–P7_Å": 5.28, "bonded": "Ni to 2 Al"}}, "at_the_top": {"bonds_to_the_slab_Å": {"Ni1–Al(l)": [2.91]}, "own_bonds_Å": {"Ni1–P3": 2.14, "F2–P3": 1.59, "P3–F4": 1.59, "P3–F5": 1.59, "Ni1–P7": 2.55, "F6–P7": 1.6, "P7–F8": 1.63, "P7–F9": 1.6, "Ni1–P11": 2.12, "F10–P11": 1.58, "P11–F12": 1.58, "P11–F13": 1.58, "Ni1–P15": 2.13, "F14–P15": 1.58, "P15–F16": 1.58, "P15–F17": 1.58}, "bader_charge_e": -0.37, "bader_charges_e": {"Ni1": 0.01, "F2": -0.81, "P3": 2.28, "F4": -0.82, "F5": -0.79, "F6": -0.81, "P7": 2.22, "F8": -0.84, "F9": -0.79, "F10": -0.79, "P11": 2.36, "F12": -0.79, "F13": -0.8, "F14": -0.8, "P15": 2.36, "F16": -0.79, "F17": -0.8}, "work_function_eV": {"the_layer_alone": 4.48, "with_it": 4.72}, "wavenumbers_cm-1": "85i 13 18 19 23 32 39 42 49 58 61 63 77 82 93 97 103 118 141 163 171 187 191 197 238 251 278 306 319 334 341 342 349 353 359 440 464 472 487 666 761 764 769 782 787 800 823 828 829 836 856", "structure_Å": "Ni1 0.00 0.00 5.22; F2 3.03 1.36 5.21; P3 1.47 1.55 5.41; F4 1.33 3.03 4.84; F5 1.55 1.97 6.94; F6 -1.05 -3.21 5.04; P7 -1.63 -1.82 4.49; F8 -2.59 -2.48 3.36; F9 -2.79 -1.68 5.59; F10 2.14 -0.92 7.32; P11 0.96 -1.46 6.42; F12 0.16 -2.23 7.54; F13 1.72 -2.69 5.79; F14 -1.41 2.66 6.22; P15 -1.63 1.10 6.05; F16 -2.03 0.78 7.54; F17 -3.07 1.15 5.43; Al(l) 1.12 -0.04 2.53"}}, "notes": ["Ni(PF3)4* is taken as it lands from the gas, with no full bond from its Ni to the slab. A form with one may be much lower, and may be the one in which it lands on another face.", "In RPBE the reactant lies above the free molecule at this structure, so barriers and rates from that state mean little there."], "run_times": ["a search for a fragment's layers with the learned potential PET-MAD (146 atoms): 3,855 s on 16 vCPUs (AMD EPYC).", "anneals by molecular dynamics, and relaxations with a learned potential, and not DFT (132 atoms): 59 s on one shared H100.", "relaxations with a learned potential, and not DFT (132 atoms): 1 s on one shared H100.", "rev-vdW-DF2 relaxation of a slab in our DFT code, 4 runs (132 atoms): 71 to 96 s each on 16 vCPUs (AMD EPYC).", "rev-vdW-DF2 single point on a slab in our DFT code, with a search for lower electronic states, 4 runs (132 to 149 atoms): 63 to 958 s each on 16 vCPUs (AMD EPYC).", "a search for a fragment's poses with the learned potential PET-MAD (149 atoms): 1,468 s on 16 vCPUs (AMD EPYC).", "a search for a step's saddles with the learned potential PET-MAD (149 atoms): 5,476 s on 16 vCPUs (AMD EPYC).", "rev-vdW-DF2 search for a saddle and its ends in our DFT code, with the learned potential PET-MAD choosing the steps (149 atoms): 8,216 s on 16 vCPUs (AMD EPYC).", "r²SCAN+rVV10 single point on a slab in our DFT code, with a search for lower electronic states, 2 runs (132 to 149 atoms): 333 to 766 s each on 16 vCPUs (AMD EPYC, Intel Xeon).", "optB88-vdW single point on a slab in our DFT code, with a search for lower electronic states, 2 runs (132 to 149 atoms): 113 to 149 s each on 16 vCPUs (AMD EPYC).", "RPBE single point on a slab in our DFT code, with a search for lower electronic states, 2 runs (132 to 149 atoms): 100 to 182 s each on 16 vCPUs (AMD EPYC, Intel Xeon).", "rev-vdW-DF2 force constants of an adsorbate by finite differences in our DFT code, 3 runs (149 atoms): 1,250 to 1,510 s each on 16 vCPUs (AMD EPYC, Intel Xeon)."]}